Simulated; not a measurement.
{"formula": "V2MoSe2S4", "space_group": "P3m1", "property": "magnetocrystalline anisotropy and orbital moments", "method": {"name": "r²SCAN with spin–orbit coupling, in the projected form, by second variation, summed by tetrahedra", "program": "dft", "known_error": "On 20 ferromagnetic metals in our tests, given their measured structures and orders, it had the measured easy direction for 16 and the anisotropy constant within a factor of two for 10, but another order can reverse its sign. r²SCAN has no unique form for spins that can tilt. On 60 random magnets with small cells, in the DFT code but with smearing, older PAW data and coarser k-meshes, the spin–orbit part in its multicollinear form, which we trust less, differed from the projected form's by a median of 21%, and had the other sign for 6. In the projected form, second variation came within 10% of self-consistent runs for 56 of the 58 of those that had both."}, "notes": ["The anisotropy is for 0 K, and includes the dipolar energy. We haven't tested the orbital moments against measurements.", "The remaining notes are on the crystal's structure and ground state.", "r²SCAN+rVV10 can give a metal moments that are too large, or that the real one lacks, and can choose the wrong order."], "caution": "The crystal's structure or ground state is in some doubt; see the notes after the results.", "values": {"anisotropy_constant_MJ_per_m3": -0.22, "anisotropy_energy_meV_per_magnetic_atom": -0.12, "easy_plane_at_right_angles_to": "c", "direction_is_clear_of_the_k_point_error": true, "orbital_moments_μB": {"spins along c": {"V1": -0.008, "V2": -0.007}, "spins along a": {"V1": -0.004, "V2": -0.005}}}, "structure": {"cell": {"a": 3.221, "c": 19.275}, "sites": [["V", "1a", 0, 0, 0], ["V", "1b", "1/3", "2/3", 0.3143], ["Mo", "1a", 0, 0, 0.6426], ["Se", "1b", "1/3", "2/3", 0.555], ["Se", "1b", "1/3", "2/3", 0.7301], ["S", "1a", 0, 0, 0.2381], ["S", "1a", 0, 0, 0.3906], ["S", "1b", "1/3", "2/3", 0.0763], ["S", "1b", "1/3", "2/3", 0.9237]], "relaxed_in": "r²SCAN+rVV10", "starting_structure": "a calculated one from the Alexandria database"}, "ground_state": {"method": "r²SCAN+rVV10", "program": "dft", "energy_above_hull_meV_per_atom": 56, "magnetic_order": "ferrimagnetic", "kind_of_order_is_decided_in_this_method": false}, "notes_on_the_results": {"notes": ["In the calculated order, spins are parallel out to 5.58 Å, and opposed in all of the V1–V2 pairs at 6.34 Å and in none of the V1–V1 pairs at 6.44 Å. An element's sites are numbered as they come in the structure. The real crystal's pattern can be another.", "Spin–orbit coupling is added to the collinear state by second variation. In r²SCAN the spin moments within atomic spheres are V1 0.94, V2 −0.93, S1 0.07, S2 0.07, S3 −0.07, S4 −0.07 μB.", "The spins lie in the plane at right angles to c. Along c they cost 0.121 meV per magnetic atom more, so K = −0.223 MJ/m³, to within about 0.006 from the k-points and how they are summed.", "In meV per magnetic atom, the energy along a less that along c is made of −0.099 from spin–orbit coupling in second variation with smearing, −0.007 from removing the smearing and −0.015 from the dipolar fields between the atoms (without a sample's shape). Half the change in each element's spin–orbit energy is V −0.081, Mo +0.001, Se +0.000, S −0.017. That splits what two elements cause together equally between them, and would add up to the first part if second order were exact.", "Orbital moments are means over a site's atoms, projected on orthogonalised (Löwdin) atomic orbitals, in second variation, and positive where parallel to the atom's spin.", "The dipolar part is summed over the spin density of the run without spin–orbit coupling. It leaves out each atom's field on itself, taking an atom to be all the points that lie nearest to it. With touching spheres as the atoms, it would be −0.016 meV per magnetic atom, in place of −0.015.", "In its projected form, r²SCAN sees the spin density only along the direction that is being tested, so a tilt of the spins away from that direction has no exchange field.", "The finest k-mesh has 2,304 points. The directions' energies are summed on it by tetrahedra, which have no smearing but converge more slowly with the k-mesh. The density, the spin and orbital moments and the elements' shares have a Gaussian smearing of 0.1 eV. The PAW data and the cutoff, of 495 eV, are the defaults of the DFT code.", "The remaining notes are on the crystal's structure and ground state.", "The magnetic order is undecided, since the lowest states are too close to rank with confidence. Its opposed V moments are equal, as in an antiferromagnet, and it counts as ferrimagnetic only because no symmetry relates their sites.", "The ground state's bands, in r²SCAN+rVV10, touch or overlap only slightly, and that functional can close a real gap."]}, "run_times": {"this_property": ["r²SCAN single point (9 atoms, 288 k-points, spin-polarised): 43 s on 4 vCPUs (Intel Xeon).", "NumPy and SciPy, dipolar sum over the spin density: 8 s on 4 vCPUs (Intel Xeon).", "r²SCAN single point with force-theorem magnetic anisotropy, continued from the converged state, 2 runs (9 atoms, 288 k-points, spin-polarised): 88 s and 4.5 min (2,304-point k-mesh for the non-self-consistent bands) on 4 vCPUs (Intel Xeon).", "Together these used 27 vCPU-minutes."]}}